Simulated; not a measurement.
{"formula": "La2AuO2", "space_group": "I4/mmm", "property": "Mössbauer parameters", "of": {"nucleus": "197Au"}, "method": {"name": "r²SCAN", "program": "dft", "known_error": "Those of linear gold(I) were 11 to 38% too small, and those of square-planar gold(III) up to 1.9 mm/s off, most of all where the measured one is near zero."}, "notes": ["Spin–orbit coupling is left out, which can move the gradients at and beside Au. In our tests it moved some heavy elements' by next to nothing, and Bi's in Bi₂Se₃ by over half.", "The line was fitted to shifts from −1.47 to +2.45 mm/s, so one outside that range may be further off."], "values": {"sites": {"Au": {"isomer_shift_mm_per_s": null, "quadrupole_splitting_mm_per_s": 3.56, "Vzz_1e21_V_per_m2": 33.5, "asymmetry": 0, "Vzz_axis": "along c"}}}, "structure": {"cell": {"a": 4.081, "c": 12.754}, "sites": [["La", "4e", 0, 0, 0.3454], ["Au", "2a", 0, 0, 0], ["O", "4d", 0, 0.5, 0.25]], "relaxed_in": "r²SCAN", "starting_structure": "a calculated one from the Open Quantum Materials Database"}, "ground_state": {"method": "r²SCAN", "program": "dft", "energy_above_hull_meV_per_atom": 0, "magnetic_order": "none"}, "notes_on_the_results": {"notes": ["The parameters are for atoms at rest. Velocities are for the γ ray of 77.3 keV. The splitting has the sign of eQVzz, for the ground level's tabulated quadrupole moment Q of +547 mb (Stone, IAEA, INDC(NDS)-0833, 2021).", "At Au the isomer shift comes out as +6.92 mm/s.", "By Löwdin's projections in the DFT code, Au's d orbitals hold 9.74 electrons, and dxy + dx²−y² − (dxz + dyz)/2 − dz² is −0.02, with z along the axis of Vzz. These counts move charge from anions to cations, so they compare only between sites with like neighbours, and to about 0.03 electron. A positive imbalance makes Vzz more positive, but uneven p orbitals, which aren't counted, often outweigh it.", "The isomer shift is against a source in Pt, from the density at the nucleus by a straight line that is fitted to the measured shifts of 12 sites. It misses those by nearly a fifth of their range, so the shift isn't given as a value."]}, "run_times": {"this_property": ["r²SCAN single point with electric field gradients (5 atoms, 4,000 k-points): 36 s on 4 vCPUs (Intel Xeon).", "r²SCAN single point with electric field gradients on a coarser k-mesh as a check (5 atoms, 1,728 k-points): 16 s on 4 vCPUs (Intel Xeon).", "r²SCAN single point (5 atoms, 800 k-points): 10 s on 4 vCPUs (AMD EPYC).", "Together these used 4.1 vCPU-minutes."]}}